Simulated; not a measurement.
{"formula": "WTe2", "space_group": "P-6m2", "property": "band gap", "method": {"name": "HSE06, without phonons or spin–orbit coupling, but for the values that name the coupling", "program": "dft", "known_error": "In our tests on 150 semiconductors to which it gave 1 to 4 eV, HSE06 missed the measured gap by 0.3 eV on average, and was up to about 1 eV too narrow in ionic ones."}, "notes": ["The change that spin–orbit coupling makes to the gap is from HSE06 made self-consistent with it.", "In our tests on 16 gaps under 4 eV, HSE06 with the coupling was 0.2 eV narrower than measured on average, and it can be 1 eV narrower in an ionic crystal."], "caution": "The crystal's structure or ground state is in some doubt; see the notes after the results.", "values": {"band_gap_eV": 1.45, "gap_type": "direct", "valence_top_at": "H", "conduction_bottom_at": "H", "least_direct_gap_eV": 1.45, "band_gap_with_spin_orbit_eV": 0.97, "gap_type_with_spin_orbit": "indirect", "least_direct_gap_with_spin_orbit_eV": 1.02}, "measured": ["Measured on Te2W (6-layer polytype, Pmn21): band gap 0.03 eV (film, doped, 2 layers, 10 K, ARPES).", "Measured on WTe2 (1T' monolayer, Pmn21): band gap 0.06 eV (monolayer, film, doped, ARPES)."], "structure": {"cell": {"a": 3.535, "c": 7.843}, "sites": [["W", "1a", 0, 0, 0], ["Te", "2h", "1/3", "2/3", 0.2296]], "relaxed_in": "r²SCAN+rVV10", "starting_structure": "a calculated one from the Alexandria database"}, "ground_state": {"method": "r²SCAN+rVV10", "program": "dft", "energy_above_hull_meV_per_atom": 65, "band_gap_eV": 1.13, "band_gap_with_spin_orbit_eV": 0.76, "magnetic_order": "none"}, "notes_on_the_results": {"notes": ["The conduction bands are as low at K, to within 0.01 eV.", "The remaining notes are on the crystal's structure and ground state.", "The crystal lies 65 meV per atom above another structure of this formula, one from the Materials Project in space group Pmn2_1."]}, "run_times": {"this_property": ["HSE06 single point with band energies, 2 runs (3 atoms): 14 s (75 k-points, bands at 2 k-points) and 16 s (256 k-points, bands at 3 k-points) on 16 vCPUs (AMD EPYC).", "HSE06+SOC single point with band energies (3 atoms, 75 k-points, bands at 2 k-points): 38 s on 16 vCPUs (AMD EPYC).", "Together these used 18 vCPU-minutes."]}}